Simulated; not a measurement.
{"formula": "Ba2Y2O5", "space_group": "C2/m", "property": "point defect", "of": {"defect": "F on O's site", "site": ["O", "2a", 0, 0, 0]}, "method": {"name": "r²SCAN supercell at one k-point, searched from several starting structures in PBEsol, relaxed in VASP, given its energies by single points in our DFT code, corrected for its size, and set against HSE06's band edges", "program": "VASP 6.6.1 for the supercells' structures, with our DFT code for their energies, our DFT code for the band edges and the permittivity, and pydefect 0.10.1 for the correction", "known_error": "Twenty donors' levels were 0.15 eV from measured ones on average, but the seven deeper than 0.1 eV were 0.4 off and the worst 1.4; formation energies were 0.5 eV off for Schottky and Frenkel pairs, nearly all in halides, and a like calculation of neutral oxygen vacancies was 0.8 eV off. All those tests but the oxygen vacancies' had VASP's energies for the supercells, and not our DFT code's. The cells weren't relaxed again in our DFT code, which would usually change the energies only slightly."}, "notes": ["Charges from +1 to −1 were calculated, in a supercell of 72 atoms whose images lie 11.1 Å apart. There, at one mean-value k-point, away from Γ, VASP relaxed twelve defect structures with PBEsol, and then, with r²SCAN, the best at each charge that the defect held. A relaxation stops, often at its first step in the second functional, once it is predicted to gain under 4 meV more in the first or 8 meV in the second, and that gain is counted. One that runs out of steps may have up to 50 meV left. The size correction (after Kumagai and Oba) uses a static permittivity of 13.9 to 19.9 by axis. Of three sites it is on the one that is lowest at a charge of +1, by 0.19 and 0.49 eV in PBEsol. Its other charges were started only there, and on another site its levels may differ.", "The remaining notes are on the crystal's structure and ground state.", "The gap in r²SCAN is typically 20 to 30% too narrow, by our tests."], "caution": "Some of these results are doubtful; see the notes after them.", "structure": {"cell": {"a": 12.346, "b": 4.299, "c": 7.082, "beta": 123.71}, "sites": [["Ba", "4i", 0.3702, 0, 0.0214], ["Y", "4i", 0.1125, 0, 0.4132], ["O", "2a", 0, 0, 0], ["O", "4i", 0.1133, 0, 0.7265], ["O", "4i", 0.3442, 0, 0.6188]], "relaxed_in": "r²SCAN", "starting_structure": "a calculated one from the Alexandria database"}, "values": {"host_band_gap_eV": 4.35, "stable_charges": [1, 0], "further_charges_may_be_stable": true, "transition_levels": [{"charges": "+1/0", "above_valence_band_eV": 4.32, "below_conduction_band_eV": 0.03, "kind": "shallow donor"}], "formation_energy_with_fermi_level_at_valence_band_top_eV": {"+1": -3.23, "0": 1.09}, "formation_energy_with_fermi_level_in_mid_gap_eV": -1.05, "growth_for_these_energies": {"favours_the_defect": "most", "chemical_potentials_from_elements_at_0_K_eV": {"F": -6.25, "O": -5.46}, "in_equilibrium_with": ["the phases into which the crystal would decompose, in its place", "solid BaO from the Materials Project", "solid BaF₂ from the Materials Project", "solid Ba₂O from our own calculations"]}}, "ground_state": {"method": "r²SCAN", "program": "our DFT code", "energy_above_hull_meV_per_atom": 56, "magnetic_order": "none"}, "notes_on_the_results": {"notes": ["Aligned by the mean electrostatic potential, HSE06's valence-band top lies 0.74 eV below r²SCAN's, and its conduction-band bottom 0.34 eV above r²SCAN's, whose gap is 3.28 eV with the supercell's settings. Unless it is said below, a deep level stays put while those edges move, so its depth changes by that edge's shift.", "The formation energies and levels are from single points in our DFT code with r²SCAN, at the same k-point, on the structures that VASP relaxed: the perfect cell's and the defect's at a charge of +1. The elements' energies are our DFT code's too, as the chemical potentials are. The structures, the spins, the orbitals that decide which states count and the band masses are VASP's. So are r²SCAN's own gap and band edges above.", "The level (+1/0) is shallow: no deeper state of its electron was found by a search that began in PBEsol, and a hydrogen-like model with a calculated band mass of 0.69 free-electron masses binds it by roughly 0.035 eV.", "At a charge of +1, it has 2 Y at 2.55 to 2.60 Å, 4 Ba at 2.81 Å and 6 O at 2.88 to 3.10 Å, where O had 2 Y at 2.45 Å, 4 Ba at 2.73 Å and 6 O at 2.95 to 3.14 Å.", "These energies put the crystal 56 meV per atom above its competing phases of other formulas, so it is taken as level with them, which narrows the chemical potentials' range or fixes them.", "At a charge of −1 the extra electrons spread widely from each of the search's usual starting structures that settled in PBEsol, whose conduction band lies too low. So four distorted starting structures were relaxed again at a k-point where that band lies 0.55 eV higher. None gave a settled structure with those electrons localised in the gap. A DX centre isn't ruled out.", "F₂ and O₂ are taken as no richer than at 1000 K and 1 bar, and all else is at 0 K. With the Fermi level less than 3.23 eV above the valence-band top its energy is below zero, so it would form until it had pushed the Fermi level back. No growth is in equilibrium with so unstable a crystal. Its own atoms' chemical potentials are on average 0.06 eV higher than those that are used, and one element's may be many times that, which would shift the formation energies, but not the levels.", "Only the nearest neighbours are listed, so longer bonds may be left out. HSE06 often makes so wide a gap too narrow, by a few tenths of an eV or, in the widest, by over 2 eV, so levels may lie further from one edge or both than is given, and one just inside the true gap may be missed. The edges' error also passes into the formation energies of charged states, and of those with a shallow or localised carrier.", "The remaining notes are on the crystal's structure and ground state.", "Another structure of this formula, one built by analogy in space group Pbam, lies 5 meV per atom below the crystal."]}, "run_times": {"this_property": ["Our DFT code, r²SCAN single point, 3 runs: from 7 s (9 atoms, 72 k-points) to 35 s (72 atoms, 1 k-point, charged cell) on 4 vCPUs (Intel Xeon), summing to 61 s.", "Our DFT code, HSE06 single point with band energies (9 atoms, 36 k-points, bands at 3 k-points): 29 s on 16 vCPUs (AMD EPYC).", "Our DFT code, r²SCAN single point with band energies (9 atoms, 135 k-points, bands at 4 k-points): 6 s on 4 vCPUs (AMD EPYC 9R45).", "Our DFT code, r²SCAN DFPT Γ-point phonons, permittivity and Born charges with their ground state (9 atoms, 72 k-points, further k-points of its own for the field's response): 19 s on 16 vCPUs (AMD EPYC).", "pydefect, finite-size charge corrections, 11 runs: 2 to 3 s each on 4 vCPUs, summing to 24 s.", "Its runs, timed or not, include those on the perfect crystal, and any on an element, but not those behind its hull of competing phases."]}}